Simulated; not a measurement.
{"formula": "MgSnO3", "space_group": "R3c", "property": "spin–orbit splittings at the band edges", "method": {"name": "r²SCAN with spin–orbit coupling", "program": "dft", "known_error": "In our tests on 11 semiconductors with no atom heavier than tellurium, r²SCAN's split-off energies were typically 5% under the measured ones (in Carrier and Wei, arXiv:cond-mat/0403409), while its gaps are usually too narrow, and its spin splittings have had only one test against measurement (Sakano et al., arXiv:1205.3005)."}, "notes": ["The bands, and so the gap, were made self-consistent with spin–orbit coupling, with no atom moved.", "Coordinates of k are in the reciprocal axes of the conventional cell.", "The remaining notes are on the crystal's structure and ground state.", "The gap in r²SCAN is typically 20 to 30% too narrow, by our tests."], "values": {"r²SCAN_gap_without_the_coupling_eV": 3.18, "r²SCAN_gap_with_the_coupling_eV": 3.19, "valence_top_at": "near k = (0.17, 0.17, 0)", "conduction_bottom_at": "Γ", "valence_spin_splitting_meV": 3, "conduction_spin_splitting_meV": 0, "conduction_spin_splitting_coefficient_α_eV_Å": "under 0.05"}, "measured": ["Measured on MgSnO3 (phase not stated): optical gap 3.38 eV (film, direct allowed, spray-deposited from 1:1 Mg:Sn solution, annealed at 500 C, Tauc plot)."], "structure": {"cell": {"a": 5.239, "c": 14.04}, "sites": [["Mg", "6a", 0, 0, 0], ["Sn", "6a", 0, 0, 0.209], ["O", "18b", 0.0355, 0.3634, 0.2741]], "relaxed_in": "r²SCAN", "starting_structure": "a calculated one from the Alexandria database"}, "ground_state": {"method": "r²SCAN", "program": "dft", "energy_above_hull_meV_per_atom": 6, "magnetic_order": "none"}, "notes_on_the_results": {"notes": ["Without the coupling, neither edge is a threefold level that lies clear of the other bands, so no split-off energy is given.", "Spins at the valence edge: the band's two branches lie 3.1 meV apart. The edge is a valley away from the k-points at which time reversal makes them meet, so it has no Rashba coefficient.", "Spins at the conduction edge: the band's two branches lie within 1 meV of each other. Near Γ they have no splitting that is linear in k, or one with a coefficient under 0.05 eV Å."]}, "run_times": {"this_property": ["r²SCAN+SOC single point with band energies (10 atoms, 108 k-points, with a search for the band edges): 31 s on 16 vCPUs (AMD EPYC)."]}}